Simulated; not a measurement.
{"property": "core-level binding energies and their shifts (XPS)", "surface": "bare GaAs(110)", "species": "SiMe3(NHSiMe3) (hexamethyldisilazane), adsorbed whole. Its N is bonded to 1 Ga of the surface.", "structure_from": "r²SCAN+rVV10 in our DFT code relaxed it, after a search with a learned potential. It's the lowest structure found in which the adsorbate stays whole, and its reactions, which may lead lower, weren't searched for. In that functional it lies at -0.88 eV from the clean slab and the free adsorbate.", "series": ["Core levels after adsorption of trimethylsilyl compounds, Me3SiX, on bare GaAs(110), changing the group X", "Core levels after adsorption of SiMe3(NHSiMe3) on the bare (110) faces of zinc-blende semiconductors, changing the compound"], "slab": "The slab was cut from the bulk crystal, with 5 atomic layers and a bare, relaxed back. The lowest 2 are held. Here its cell has 30 Ga, 30 As, 2 Si, 6 C, 19 H and N in all, on 1.35 nm², which makes 0.74 of the added species per nm².", "definition": "A binding energy is the energy that takes one electron out of that atom's core shell, with the other electrons relaxed and the nuclei held, as in the main line of an X-ray photoelectron spectrum (XPS). It counts from the clean face's vacuum level, with the substrate's own lines held where they are on the clean face, as spectra are aligned in practice. A measured spectrum counts from the sample's Fermi level, and so lies several eV lower, so it's the distances between the lines here, the substrate's included, that compare with one. A shift is this line less the other, so that a positive one is a higher binding energy. Its initial-state part is the change in the depth of the shell's Kohn–Sham level without a hole, and its final-state part is the rest, which is negative where the hole is better screened. Satellites, multiplets and vibrations are left out.", "method": "Plane-wave PAW DFT in VASP 6.6.1, in r²SCAN, HSE06 and PBEsol, all on that one structure, with a cutoff of 450 eV, real-space projectors, Gaussian smearing of 0.05 eV, a shifted 2×2 mesh, and the Coulomb kernel cut off across the vacuum. The PAW files are Ga_d, As_GW, Si_GW, C, H and N_GW. Each energy is the difference of two self-consistent total energies, with and without the hole (ΔSCF). The hole is spherical and has no spin, and the rest of the core is frozen. The runs have no spin. The electron leaves the slab. Our own classical correction turns the thin slab, with a hole in every cell, into a thick solid with one hole. It treats the hole as a charge in a layered dielectric (after Komsa and Pasquarello, Phys. Rev. Lett. 110, 095505, 2013), whose permittivity is the slab's own answer to a field in r²SCAN. With a hole the bands' fillings are held, with few or no empty bands, so VASP's warnings of too few bands and of their order are expected. The energy is minimised until a step gains under 3 meV, or for at most 16 steps (twice, if those still gain over 30), in PBEsol from the ground state's orbitals, and then in each other functional from the last one's. That aims at the state which grows out of the ground state, though where the hole pulls an empty level down, electrons can drift into it. HSE06 took one point of that mesh, plus r²SCAN's change from there to the whole mesh. Charges are Bader's, from critic2, and count the hole's own. They're only a rough guide to a shift, since a hole makes its atom's basin swell, and the border between two atoms of one element moves easily. So a species' gain of Bader electrons overstates what the hole draws from the slab, most of all where its atom is bonded to the surface. A bond here is a distance within about 0.4 Å of the sum of two covalent radii.", "scale": "The calculation gives only differences, so each functional is made to match one measured line of each element, which no shift depends on: Si 2p3/2 at 107.1 eV in SiH4 gas (our estimate from the 107.3 eV that Ozaki et al., 2016 give for Si 2p, which we take for the doublet's centre); N 1s at 405.52 eV in NH3 gas (as given by Jana and Herbert, 2023); C 1s at 290.84 eV in CH4 gas (as given by Wang and Chong, 2025); Ga 2p3/2 at 1116.4 eV from the Fermi level in gallium (as given by the X-Ray Data Booklet), with HSE06 made to match r²SCAN on GaMe3 gas instead; As 3d5/2 at 41.7 eV from the Fermi level in arsenic (as given by the X-Ray Data Booklet), with HSE06 made to match r²SCAN on AsH3 gas instead. ", "known_errors": "Our lab check was on bare and ended faces of Si, Ge, diamond and SiC, small organic molecules on Si and Ge, and bare III–V faces. r²SCAN missed 31 measured shifts between two lines of one element in one sample by 0.12 eV on average, or 25% of their mean size (HSE06 by 0.12 eV and PBEsol by 0.14 eV), and by 0.6 at most, and had the right sign in 24 of the 25 of 0.2 eV or more. It missed 6 distances between lines of unlike elements by 0.17 eV on average, or 0.06% (HSE06 by 0.16 eV and PBEsol by 0.24 eV), and by 0.3 at most. In a change of those from one species or surface to another it missed by 0.23 eV, or 25% of the changes' mean size. That met our own marks. It had no case like this one, with such a species on this sort of substrate, so these values' errors may be larger. The scale of Ga and As is set in a metallic crystal, and carries over to other materials less well. On such scales r²SCAN's binding energies of gases were off from measurements by -0.1 to +0.1 eV for Sn, -1.2 to -0.3 eV for Ti, -1.1 to -0.3 eV for Cr, +0.3 to +0.4 eV for Fe and +0.2 to +0.9 eV for Co (at most 0.3%), and no other element was tested. A distance between such a line and another element's has that error too, and shifts between like compounds should be surer. On the molecules by which we chose the PAW files, r²SCAN's shifts differed on average from those of all-electron PySCF, whose whole core relaxes, by 0.18 eV for Si (7%; 6 molecules; 0.11 eV in the final-state part alone), 0.04 eV for N (1%; 8 molecules; 0.02 eV in the final-state part alone), 0.05 eV for C (1%; 10 molecules; 0.03 eV in the final-state part alone), 0.04 eV for Ga (2%; 4 molecules; 0.29 eV in the final-state part alone) and 0.07 eV for As (3%; 3 molecules; 0.03 eV in the final-state part alone). In tests on a few insulators and semiconductors, a line moved by 0.03 eV on average and 0.16 at most with the holes twice as far apart, at the same coverage (21 holes, in PBEsol); by 0.03 eV on average and 0.10 at most with a thicker slab (9 holes, in PBEsol); by 0.01 eV on average and 0.08 at most with a finer k-mesh (15 holes, in PBEsol); by 0.03 eV on average and 0.13 at most with a cutoff of 600 eV and exact projectors (9 holes, in r²SCAN). Between our thin slabs of one compound, the distance of the substrate's own lines from each other varies by up to about 0.4 eV (0.7 in SrTiO₃). No shift of a surface species from a free molecule was checked against measurements, and such a one also has the error of the face's vacuum level. The lines are for this coverage, and include the field of the species in the other cells. In three PBEsol tests outside metals, a quarter of the coverage moved a line by 0.14 to 0.37 eV, or 14 to 27% of the species' change to the vacuum level. A line also depends on its structure: bonds 0.02 Å shorter moved one molecule's Hf 4f by 0.22 eV.", "substrate": {"about": "Its own lines are of a hole on one atom near the clean slab's middle, which is only 4 Å under its outermost atoms, moved by their initial-state shifts to the mean of that element's atoms there.", "binding_energy_eV": {"Ga 2p3/2": {"r²SCAN": 1121.82, "HSE06": 1121.84, "PBEsol": 1121.66}, "As 3d5/2": {"r²SCAN": 45.7, "HSE06": 45.74, "PBEsol": 45.76}}, "electronic_permittivity_in_the_slab's_middle_in_r²SCAN": 11.6, "change_of_the_vacuum_level_from_the_clean_face's_in_r²SCAN_eV": -0.99}, "lines": [{"line": "Si 2p3/2", "atom": "Si1", "which_is": "Si in SiMe3(NHSiMe3), bonded to N and 3 C", "atoms_like_it_with_itself": 2, "bond_lengths_ang": {"N": [1.83], "C": [1.87, 1.87, 1.87]}, "height_over_the_clean_face's_outermost_heavy_atom_ang": 2.6, "binding_energy_eV": {"r²SCAN": 106.2, "HSE06": 106.19, "PBEsol": 106.11}, "shifts": [{"from": "free SiMe3(NHSiMe3)'s Si bonded to N and 3 C", "eV": {"r²SCAN": 0.3, "HSE06": 0.28, "PBEsol": 0.22}, "initial-state_part_in_r²SCAN_eV": 1.75, "final-state_part_in_r²SCAN_eV": -1.45}], "in_r²SCAN": {"bader_charge_without_and_with_the_hole_e": [2.83, 1.97], "species'_gain_of_bader_electrons_with_the_hole": 0.17, "correction_for_the_hole's_images_already_included_eV": 2.71}}, {"line": "N 1s", "atom": "N2", "which_is": "N in SiMe3(NHSiMe3), bonded to H and 2 Si, and to Ga of the surface", "atoms_like_it_with_itself": 1, "bond_lengths_ang": {"H": [1.03], "Si": [1.83, 1.83], "surface Ga": [2.24]}, "height_over_the_clean_face's_outermost_heavy_atom_ang": 1.6, "binding_energy_eV": {"r²SCAN": 403.69, "HSE06": 403.7, "PBEsol": 403.67}, "shifts": [{"from": "free SiMe3(NHSiMe3)'s N bonded to H and 2 Si", "eV": {"r²SCAN": 0.58, "HSE06": 0.58, "PBEsol": 0.48}, "initial-state_part_in_r²SCAN_eV": 2.66, "final-state_part_in_r²SCAN_eV": -2.08}], "in_r²SCAN": {"bader_charge_without_and_with_the_hole_e": [-1.9, -1.57], "species'_gain_of_bader_electrons_with_the_hole": 0.25, "correction_for_the_hole's_images_already_included_eV": 2.54}}, {"line": "C 1s", "atom": "C3", "which_is": "C in SiMe3(NHSiMe3), bonded to 3 H and Si", "atoms_like_it_with_itself": 6, "bond_lengths_ang": {"H": [1.09, 1.09, 1.09], "Si": [1.87]}, "height_over_the_clean_face's_outermost_heavy_atom_ang": 3.9, "binding_energy_eV": {"r²SCAN": 289.66, "HSE06": 289.65, "PBEsol": 289.64}, "shifts": [{"from": "free SiMe3(NHSiMe3)'s C bonded to 3 H and Si", "eV": {"r²SCAN": 0.07, "HSE06": 0.04, "PBEsol": 0.0}, "initial-state_part_in_r²SCAN_eV": 1.29, "final-state_part_in_r²SCAN_eV": -1.22}], "in_r²SCAN": {"bader_charge_without_and_with_the_hole_e": [-0.72, -1.42], "species'_gain_of_bader_electrons_with_the_hole": 0.13, "range_of_the_like_atoms'_initial-state_shifts_from_this_one_eV": [-0.12, 0.05], "correction_for_the_hole's_images_already_included_eV": 2.89}}, {"line": "Ga 2p3/2", "atom": "Ga4", "which_is": "surface Ga bonded to 3 As, and to N of the species", "atoms_like_it_with_itself": 1, "bond_lengths_ang": {"As": [2.46, 2.47, 2.49], "species N": [2.24]}, "height_over_the_clean_face's_outermost_heavy_atom_ang": -0.2, "binding_energy_eV": {"r²SCAN": 1122.01, "HSE06": 1122.05, "PBEsol": 1121.82}, "shifts": [{"from": "the substrate's own line", "eV": {"r²SCAN": 0.19, "HSE06": 0.21, "PBEsol": 0.16}, "initial-state_part_in_r²SCAN_eV": -0.09, "final-state_part_in_r²SCAN_eV": 0.28}], "in_r²SCAN": {"bader_charge_without_and_with_the_hole_e": [0.82, 0.77], "correction_for_the_hole's_images_already_included_eV": 2.25}}], "agreement_of_the_functionals": {"shifts_whose_sign_they_agree_on": 3, "shifts_whose_sign_they_disagree_on": 0, "other_shifts_within_0.1_eV_of_zero_in_one_or_more": 1, "their_mean_span": "0.07 eV, or 26% of the shifts' mean size"}, "clean_face's_top_atoms'_binding_energies_in_r²SCAN_eV": ["Ga bonded to 3 As, 0.7 Å deep: 1122.11"], "structure": {"about": "In Å, with z along the outward normal. The atoms with lines are numbered, and the rest of the species and the slab's nearest atoms follow.", "cell_ang": [[11.98, 0.0, 0.0], [0.0, 11.295, 0.0], [0.0, 0.0, 24.0]], "atoms": ["Si1 0.00 0.00 0.00", "N2 -1.52 0.30 -0.97", "C3 0.16 1.34 1.28", "Ga4 -1.47 1.58 -2.81", "Si -2.96 0.66 0.09", "C -2.88 2.44 0.65", "H -3.84 2.93 0.49", "H -2.65 2.48 1.72", "H -2.13 3.02 0.12", "C -4.54 0.21 -0.82", "H -5.28 1.00 -0.70", "H -4.97 -0.72 -0.42", "H -4.37 0.02 -1.89", "C -3.01 -0.43 1.61", "H -2.21 -0.25 2.33", "H -3.02 -1.50 1.36", "H -3.95 -0.21 2.11", "C 1.59 0.07 -0.98", "C -0.15 -1.69 0.80", "H 2.28 -0.69 -0.60", "H 2.07 1.05 -0.84", "H 1.45 -0.14 -2.04", "H -0.62 1.37 2.04", "H 1.11 1.18 1.80", "H 0.22 2.33 0.81", "H 0.83 -2.19 0.77", "H -0.84 -2.34 0.26", "H -0.47 -1.63 1.84", "H -1.73 -0.59 -1.45", "As 0.51 3.02 -2.60", "As -3.48 3.01 -2.65", "As -1.48 -0.02 -4.72", "Ga -5.47 1.81 -3.28", "Ga 2.49 1.81 -3.26", "As 0.49 -2.79 -2.65", "As 2.50 -0.06 -4.82", "As -3.45 -2.77 -2.61", "As -5.46 -0.07 -4.81", "Ga 0.49 -1.49 -4.76", "Ga -3.44 -1.48 -4.74", "As -7.48 2.98 -2.60"]}, "run_times": ["the ground state of a slab in VASP, in PBEsol and then r²SCAN, with its answer to a field (88 atoms): 745 s on 16 vCPUs (Intel Xeon).", "the ground state of a slab in VASP, in PBEsol and then r²SCAN and then HSE06 (88 atoms): 1,782 s on 16 vCPUs (AMD EPYC).", "a core hole of a slab in VASP, in PBEsol and then r²SCAN, 4 runs (88 atoms): 447 to 638 s each on 16 vCPUs (AMD EPYC, Intel Xeon).", "a core hole of a slab in VASP, in PBEsol and then r²SCAN and then HSE06, 4 runs (88 atoms): 705 to 1,299 s each on 16 vCPUs (AMD EPYC)."]}